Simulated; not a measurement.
{"formula": "Fe3NiIr4", "space_group": "I4/mmm", "property": "magnetic ground state among collinear orders", "method": {"name": "r²SCAN", "program": "dft", "known_error": "On metals of V to Ni other than oxides and halides in our tests, it told rightly whether a magnet has a net moment or is an antiferromagnet in 82 of 96, made strong magnets' net moments 14% too large on average, and gave moments to 13 of 22 that have no magnetic order. Its competing phases and elements may have used any of our builds. Put on one zero, their energies agreed within 0.13 meV per atom in nine of ten, but about one magnetic run in fifty ended in another state."}, "notes": ["The moments are spins alone, and a site's is that within a sphere whose radius is about 0.4 of its atom's shortest bond.", "A label such as Fe1 counts that element's sites, in the structure's order.", "The values with spin–orbit coupling rest on a further run, with no atom moved and the spins started along c. All the others leave it out.", "r²SCAN puts the magnetic metals Cr, Fe and Co too low in energy beside many of their compounds, so one that has been made can seem unstable, most of all where that element is among its competing phases.", "Plain r²SCAN's moments in the antiferromagnetic metals that we tested were about right where the measured ones are large, but 1 to 2 μB too high where those are about 2 μB or less. Plain r²SCAN also gives moments, small or large, to many metals that have no magnetic order."], "caution": "Some of these results are doubtful; see the notes after them.", "structure": {"cell": {"a": 3.908, "c": 13.736}, "sites": [["Fe", "2a", 0, 0, 0], ["Fe", "4e", 0, 0, 0.2503], ["Ni", "2b", 0, 0, 0.5], ["Ir", "8g", 0, 0.5, 0.1248]], "relaxed_in": "r²SCAN", "starting_structure": "a calculated one from the Alexandria database"}, "values": {"magnetic_order": "antiferromagnetic", "kind_of_order_is_decided_in_this_method": true, "net_moment_μB_per_formula_unit": 0.0, "site_moments_μB": {"Fe1": [3.26, -3.26], "Fe2": [3.16, -3.16], "Ni": [0.88, -0.88]}, "with_spin_orbit": {"sizes_of_spin_moments_μB": {"Fe": {"from": 3.14, "to": 3.25}, "Ni": 0.85}}, "without_it_on_the_same_k_points": {"sizes_of_spin_moments_μB": {"Fe": {"from": 3.16, "to": 3.27}, "Ni": 0.88}}, "list_of_orders": [{"order": "the ground state's order (spins opposed in half of the Fe2–Fe2 pairs at 2.76 Å and none of the Fe1–Fe2 pairs at 3.44 Å)", "energy_meV_per_magnetic_atom": -173}, {"order": "spins opposed in all of the Fe2–Fe2 pairs at 2.76 Å and all of the Fe1–Fe2 pairs at 3.44 Å", "energy_meV_per_magnetic_atom": -160}, {"order": "spins opposed in none of the Fe2–Fe2 pairs at 2.76 Å and all of the Fe1–Fe2 pairs at 3.44 Å", "energy_meV_per_magnetic_atom": -111}, {"order": "parallel spins on Fe1 and Fe2 with Ni opposed", "energy_meV_per_magnetic_atom": 0}]}, "ground_state": {"method": "r²SCAN", "program": "dft", "energy_above_hull_meV_per_atom": 28}, "notes_on_the_results": {"notes": ["By their coarse meshes of k-points, the list's energies can be several meV off.", "Spins are opposed in half of the Fe1–Ni pairs at 2.76 Å and in half of the Fe2–Fe2 pairs at 2.76 Å. The spins form alternating (110) layers, 2.8 Å apart.", "This is the lowest state found from 24 collinear starts. The list's distances and energies, per Fe or Ni atom, are from rougher runs with fewer k-points, on one structure close to the final one. With the two compared states relaxed and with the full k-points, this state lies 112 meV per Fe or Ni atom below the state whose large Fe spins are parallel. The list leaves out further states, from −106 up."]}}